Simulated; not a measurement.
{"subject": "Diffusion of one Bi adatom on Zn(0001)", "series": ["Adatoms on Zn(0001), in which the adatom changes", "Bi adatoms on metals' close-packed faces, in which the substrate's metal changes"], "substrate": "The cell has Zn₆₄ and one adatom, in 10.38 × 10.38 Å at 60°, and is 22.8 Å high. It was cut from the hcp crystal (a = 2.594 Å in r²SCAN+rVV10, and r²SCAN+rVV10's c/a of 1.881), with close-packed rows along x, and its lowest 32 atoms are held. The clean slab was relaxed in each semilocal method, also from one random shake, which found nothing lower by over 0.02 eV. No other reconstruction was tried, whatever the real face does.", "method": {"r²SCAN+rVV10": "Plane-wave PAW in the DFT code, with a cutoff of 450 eV (the middle of a smooth one), 3 × 3 k-points centred on Γ, Gaussian smearing of 0.15 eV extrapolated to zero, and a dipole correction. Sites and saddles were run without spin, unless a test of each found a lower magnetic state. Each site and saddle is converged to 0.03 eV/Å on DFT's own forces, and each saddle's DFT curvature along its path is negative or nearly zero, unless a doubt says otherwise. Forces had an SCF tolerance of 1e-6 eV an atom, which is looser than the default. Each energy had the default, and the program's search for lower electronic states.", "PBEsol": "Converged in the same way at its own lattice constant (+0.1%), with a cutoff of 420 eV. Its points began at r²SCAN+rVV10's, and it had no search of its own for other sites or paths.", "RPBE": "Converged in the same way at its own lattice constant (+3.2%), with a cutoff of 420 eV. r²SCAN+rVV10's points didn't give its barriers, so it had a search of its own, from those paths.", "search": "The learned potential PET-MAD-S v1.6.0, corrected to this case's 14 r²SCAN+rVV10 points, proposed the structures. From 6 unlike places it found 1 site and traced 2 paths between sites, and 5 exchanges with one surface atom, of which DFT followed the lowest if it came within about 0.6 eV of the hops. Every energy here is DFT's, but which sites a saddle joins, and the stability of each point in other directions, rest on that corrected potential. An exchange that DFT didn't follow can still end far below the adatom's lowest site.", "left_out": "The energies have no zero-point or thermal part, and no spin–orbit coupling. The cell is neutral, and the surface has no defects but those named."}, "known_errors": ["Against 87 measured barriers on flat faces, mostly of metals, r²SCAN+rVV10's median error is 26% (0.08 eV), more often too high than too low, which misses our mark of 20%. Between cases that share an adatom or a substrate and differ by over 0.1 eV, it has the right order in 169 of 186 pairs, with a mean error of 47% of the mean difference. The measurements have errors too, and those of different laboratories sometimes differ severalfold. On the 67 that all three have, the median errors are 25% in r²SCAN+rVV10, 26% in PBEsol and 19% in RPBE.", "Against 26 measured adsorption energies of metal atoms, nearly all on metals, r²SCAN+rVV10's median error is 26% (0.53 eV; always guessing the measured median gives 15%), and it binds too strongly in 21. That misses our mark of 10%.", "A harder search from other starts, begun on another potential, was made for 24 random cases of this sort. It changed none of 31 barriers by over 0.03 eV, and 2 more had a value in only one of the searches. Rearranged structures are only met by chance, and it met one over 0.1 eV below the usual search's lowest in 1 of those cases. In one its lowest site was 1.6 eV (20%) higher.", "In 15 random cases on flat metals, two more layers with a finer k-mesh and more vacuum changed barriers by a mean of 0.01 eV (2% of their mean size) and at most 0.03 eV, and adsorption energies by a mean of 0.04 eV (1% or less of their mean size) and at most 0.14 eV. In 1 case the larger cell gave no barrier. In one more the two cells' lowest sites were unlike structures, 2.8 eV apart.", "In 11 random cases on flat metals, a wider cell changed barriers by a mean of 0.01 eV (3% of their mean size) and at most 0.07 eV, and adsorption energies by a mean of 0.04 eV (1% of their mean size) and at most 0.11 eV. In one more the two cells' lowest sites were unlike structures, 1.1 eV apart."], "meanings": "An adsorption energy is from the clean slab and the free atom, and is negative where the atom binds. A barrier for hopping is the highest saddle on the lowest route that was found from the adatom's lowest site to a copy of it, less that site's energy. A structure counts as rearranged, and not as a site, if an atom of the slab has left its place, or if the adatom lies over 2 Å below where it would touch the slab from above (by covalent radii).", "energies_eV": {"barrier for hopping, in the easiest direction": {"r²SCAN+rVV10": 0.105, "PBEsol": 0.1, "RPBE": 0.106}, "adsorption energy": {"r²SCAN+rVV10": -1.958, "PBEsol": -2.339, "RPBE": -1.612}}, "agreement_between_methods": ["The barrier for hopping spans 0.006 eV among these 3 methods, or 6% of their mean size.", "The adsorption energy spans 0.727 eV among these 3 methods, or 37% of their mean size.", "They agree on the sign of each energy that more than one of them gives."], "rates_per_second": {"about": "At 25, 100, 250 and 400 °C, for crossing one copy of that saddle from the site that its barrier counts from, by transition-state theory with no tunnelling or recrossing. Every method takes r²SCAN+rVV10's prefactors, which treat the adatom alone, on a held slab, as a quantum harmonic oscillator. The prefactors haven't been checked against measurements, and an error of 0.1 eV in a barrier changes a rate 49-fold at 25 °C and 5.6-fold at 400 °C.", "hopping, in the easiest direction": {"prefactor": "1.4e12, 1.4e12, 1.4e12, 1.4e12 (from vibrations of 1.3, 1.7 and 3.2 THz at the site, and 1.6 and 3.2 THz across the saddle)", "note": "The barrier is under 3 kT from 250 °C in r²SCAN+rVV10, PBEsol and RPBE. The motion is then no longer by separate hops, and the rate is only a scale.", "r²SCAN+rVV10": "2.4e10, 5.5e10, 1.4e11, 2.4e11", "PBEsol": "2.9e10, 6.4e10, 1.6e11, 2.6e11", "RPBE": "2.3e10, 5.3e10, 1.4e11, 2.3e11", "fastest_over_slowest": "1.3, 1.2, 1.1, 1.1"}}, "routes_in_r²SCAN+rVV10": {"barrier for hopping, in the easiest direction": "Routes of this height span the whole plane. On the corrected potential one of them has 2 moves, of 1.6 and 1.1 Å, and advances by (-2.6, 0.0) Å."}, "sites_and_saddles_in_r²SCAN+rVV10": {"lowest site": {"place": "a bridge", "nearest_neighbours_A": "2 Zn at 2.71, 1 Zn at 2.77, 1 Zn at 3.07", "height_over_the_clean_slab's_outermost_atom_A": 2.21, "most_displaced_atom_of_the_slab": "Zn, by 0.46 Å", "adatom's_Bader_charge_e": -0.16, "adatom's_Hirshfeld_moment_muB": 0.0, "change_in_the_work_function_eV": 0.11, "atoms_around_the_adatom_A": "Bi 0.00 0.00 0.00; Zn 0.87 -1.17 -2.28; Zn -0.57 1.33 -2.29; Zn -1.85 -1.07 -1.76; Zn 2.04 1.18 -1.96; Zn -3.13 1.21 -2.25; Zn -0.51 -3.32 -2.25"}, "saddle of the hop": {"energy_over_the_lowest_site_eV": 0.105, "place": "0.5 Å from an fcc hollow (above no atom of the second layer)", "nearest_neighbours_A": "1 Zn at 2.70, 2 Zn at 2.74", "height_over_the_clean_slab's_outermost_atom_A": 2.21, "most_displaced_atom_of_the_slab": "Zn, by 0.28 Å", "adatom's_Bader_charge_e": -0.15, "adatom's_Hirshfeld_moment_muB": 0.0, "change_in_the_work_function_eV": 0.11, "adatom's_rough_share_of_the_motion_along_the_path": 0.57, "atoms_around_the_adatom_A": "Bi 0.00 0.00 0.00; Zn -0.96 0.55 -2.47; Zn 0.49 -1.85 -1.96; Zn 1.85 0.50 -1.96; Zn -2.14 -1.75 -2.11; Zn 0.45 2.73 -2.11; Zn -3.49 0.50 -2.26; Zn -2.18 2.77 -2.26"}}, "in_the_other_searches": {"RPBE": {"lowest site": {"nearest_neighbours_A": "1 Zn at 2.70, 1 Zn at 2.71, 1 Zn at 2.78", "size_of_the_adatom's_moment_muB": 0.0}, "saddle of the easiest hop": {"nearest_neighbours_A": "1 Zn at 2.74, 1 Zn at 2.75, 1 Zn at 2.79", "size_of_the_adatom's_moment_muB": 0.0}}}, "clean_surface": {"work_function_eV": {"r²SCAN+rVV10": 3.97, "PBEsol": 3.94, "RPBE": 3.68}, "top_layer's_d_band_centre_from_the_Fermi_level_eV": {"r²SCAN+rVV10": {"Zn": -7.55}}}, "free_atom": {"moment_muB": {"r²SCAN+rVV10": 3.0, "PBEsol": 3.0, "RPBE": 3.0}}, "run_times": ["r²SCAN+rVV10 relaxation of a bulk metal in the DFT code (2 atoms): 10 s on 8 vCPUs (AMD EPYC).", "r²SCAN+rVV10 relaxation of a clean slab (64 atoms): 138 s on 16 vCPUs (AMD EPYC).", "search for sites and paths on the learned potential PET-MAD-S v1.6.0 (65 atoms): 107 s on 8 vCPUs (Intel Xeon).", "r²SCAN+rVV10 single points that steer the search in the DFT code, 2 runs (65 atoms): 9 to 15 s each on one H100.", "search for sites and paths on the learned potential PET-MAD-S v1.6.0, corrected to the DFT points so far, 5 runs (65 atoms): 114 to 898 s each on 8 vCPUs (AMD EPYC, Intel Xeon).", "r²SCAN+rVV10 points that settle a minimum, and its search for lower states, in the DFT code (65 atoms): 23 s on one H100.", "r²SCAN+rVV10 points that settle a saddle, and its search for lower states, in the DFT code, 3 runs (65 atoms): 28 to 41 s each on one H100.", "r²SCAN+rVV10 single point of a clean slab, with the search for lower states, in the DFT code (64 atoms): 156 s on 16 vCPUs (AMD EPYC).", "r²SCAN+rVV10 states of a free atom in the DFT code (1 atoms): 44 s on 8 vCPUs (AMD EPYC).", "r²SCAN+rVV10 single points for the adatom's vibrations in the DFT code, 2 runs (65 atoms): 18 to 23 s each on one H100.", "PBEsol relaxation of a bulk metal in the DFT code (2 atoms): 8 s on 8 vCPUs (AMD EPYC).", "PBEsol relaxation of a clean slab, 2 runs (64 atoms): 14 to 156 s each on 16 vCPUs (AMD EPYC).", "PBEsol single point of a clean slab, with the search for lower states, in the DFT code (64 atoms): 84 s on 16 vCPUs (AMD EPYC).", "PBEsol states of a free atom in the DFT code (1 atoms): 13 s on 8 vCPUs (AMD EPYC).", "PBEsol points that settle a minimum, and its search for lower states, in the DFT code (65 atoms): 43 s on one H100.", "PBEsol points that settle a saddle, and its search for lower states, in the DFT code, 2 runs (65 atoms): 35 to 39 s each on one H100.", "RPBE relaxation of a bulk metal in the DFT code (2 atoms): 8 s on 8 vCPUs (AMD EPYC).", "RPBE relaxation of a clean slab, 2 runs (64 atoms): 20 to 102 s each on 16 vCPUs (AMD EPYC, Intel Xeon).", "RPBE single point of a clean slab, with the search for lower states, in the DFT code (64 atoms): 134 s on 16 vCPUs (Intel Xeon).", "RPBE states of a free atom in the DFT code (1 atoms): 14 s on 8 vCPUs (AMD EPYC).", "RPBE points that settle a minimum, and its search for lower states, in the DFT code, 2 runs (65 atoms): 41 to 52 s each on one H100.", "RPBE points that settle a saddle, and its search for lower states, in the DFT code, 3 runs (65 atoms): 32 to 47 s each on one H100.", "RPBE single points that steer the search in the DFT code (65 atoms): 11 s on one H100."]}